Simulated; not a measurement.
{"formula": "Mg2HfO4", "space_group": "Fd-3m", "property": "Seebeck coefficient against doping and temperature", "of": {"carriers": "holes"}, "method": {"name": "Boltzmann equation at a constant relaxation time, on r²SCAN's bands with spin–orbit coupling", "program": "The DFT code and BoltzTraP2 26.3.1", "known_error": "In our only tests with gaps over 1 eV in r²SCAN, on three oxides and TiCoSb, whose gaps reach 2.2 eV, it fell short of all 14 measured coefficients, typically by a third."}, "notes": ["BoltzTraP2 interpolated the bands from 62 k-points that symmetry leaves distinct, and misses further points near the edges by about 3 meV.", "Each mass is that of one parabolic band with as many holes and the same conductivity or Seebeck coefficient.", "While one sign of carrier conducts, the coefficient depends on how the relaxation time changes with energy, and not on its length. The second set of values has scattering in proportion to the density of states, which in doped crystals missed measurements by more, nearly always falling short, and sometimes had the wrong sign.", "Doping only moves the Fermi level in the static crystal's bands, which is crude at 10²¹ per cm³. Phonon drag and polarons are left out, and whether the crystal can be so doped or so heated isn't calculated.", "The remaining notes are on the crystal's structure and ground state.", "The gap in r²SCAN is typically 20 to 30% too narrow, by our tests."], "caution": "Some of these results are doubtful; see the notes after them.", "values": {"net_doping_per_cm3": [1e+18, 1e+19, 1e+20, 1e+21], "seebeck_coefficient_microvolt_per_K": {"300 K": [764, 565, 368, 178], "600 K": [832, 633, 435, 238], "900 K": [870, 672, 474, 276]}, "seebeck_coefficient_with_scattering_by_density_of_states_microvolt_per_K": {"300 K": [702, 504, 307, 122], "600 K": [789, 591, 393, 198], "900 K": [838, 640, 442, 246]}, "conductivity_over_relaxation_time_1e18_per_ohm_m_s": {"300 K": [0.012, 0.12, 1.2, 11], "600 K": [0.0075, 0.075, 0.74, 7.0], "900 K": [0.0053, 0.053, 0.53, 5.0]}, "fermi_level_below_the_valence_band_top_eV": {"300 K": [-0.17, -0.11, -0.05, 0.02], "600 K": [-0.4, -0.28, -0.16, -0.04], "900 K": [-0.65, -0.47, -0.29, -0.11]}, "conductivity_mass_in_electron_masses": {"300 K": [2.4, 2.4, 2.4, 2.6], "600 K": [3.8, 3.8, 3.8, 4.0], "900 K": [5.3, 5.3, 5.3, 5.6]}, "seebeck_mass_in_electron_masses": {"300 K": [8.1, 8.1, 8.1, 7.9], "600 K": [6.9, 6.9, 6.8, 6.6], "900 K": [6.2, 6.2, 6.2, 6.0]}, "highest_power_factor_over_relaxation_time_1e10_W_per_m_K2_s": {"300 K": 34, "600 K": 40, "900 K": 38}, "doping_at_that_power_factor_per_cm3": {"300 K": 1e+21, "600 K": 1e+21, "900 K": 1e+21}, "seebeck_coefficient_at_that_power_factor_microvolt_per_K": {"300 K": 178, "600 K": 238, "900 K": 276}, "gap_of_these_bands_eV": 5.22}, "structure": {"origin_choice": 2, "cell": {"a": 8.603}, "sites": [["Mg", "16c", 0, 0, 0], ["Hf", "8b", 0.375, 0.375, 0.375], ["O", "32e", 0.2433, 0.2433, 0.2433]], "relaxed_in": "r²SCAN", "starting_structure": "a calculated one from the Open Quantum Materials Database"}, "ground_state": {"method": "r²SCAN", "program": "dft", "energy_above_hull_meV_per_atom": 78, "magnetic_order": "none"}, "notes_on_the_results": {"notes": ["The bands have a gap of 5.22 eV, against a gap of 5.22 eV without spin–orbit coupling.", "Within 0.3 eV of their top, the valence bands have maxima at X (3 valleys, shared by 2 bands), at Γ (one valley, 0.17 eV lower), at L (4 valleys, 0.19 eV lower), at Γ (one valley, 0.19 eV lower) and further off at other points. Valleys with a barrier of under 15 meV between them count as one.", "The highest power factor is sought among the dopings of 10¹⁷ to 10²¹ per cm³ that give the coefficient the carriers' own sign, and leave the Fermi level within 0.5 eV of the gap. At 300, 600 and 900 K it is still rising at one of those limits."]}, "run_times": {"this_property": ["r²SCAN+SOC single point with band energies, 3 runs (14 atoms, 4×4×4 k-mesh): from 8 s (bands at 16 k-points) to 12 s (bands at 70 k-points) on 16 vCPUs (AMD EPYC), summing to 29 s.", "BoltzTraP2, band interpolation and Boltzmann transport (14 atoms, 12 bands, 62 irreducible k-points): 6 s on 4 vCPUs (AMD EPYC).", "BoltzTraP2, band interpolation and search for valleys (14 atoms, 12 bands, 62 irreducible k-points): 2 s on 4 vCPUs (AMD EPYC).", "Together these used 8.3 vCPU-minutes."]}}